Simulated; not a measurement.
{"series": "H going under C54-TiSi₂(131)", "what_changes": "the coverage", "about": "These values are gathered from the members' own records, and the series may have further members that aren't given here. A pair of members is compared in the methods that have both. The methods disagree on it if two put it in opposite orders, each by more than any stated margin, and it's otherwise too close to tell if one is within that margin. Signs are counted likewise. A percentage is null where the mean size is within the margin. Agreement between methods doesn't show that they're right.", "quantities": [{"quantity": "the shallow state's energy over that on the face, in eV", "methods_and_checks": ["Plane-wave PAW DFT in VASP 6.6.1, with its usual datasets at 450 eV. rev-vdW-DF2 made the structures, from the proposals of the learned potential PET-MAD. RPBE, BEEF-vdW and r²SCAN+rVV10 are single points on those, with all lengths scaled to each one's own lattice. The face is an ideal one, in a small cell with no other defect, and energies are electronic unless they say otherwise. The shallow zone is the first 2 to 3 Å under the face, and the deep one the next as many. The values are for one atom going under, while any others stay on the face. Our check against measurements, mostly quoted ones, had only lone atoms in pure metals, with no halogen and only two on a lattice site. It added the interstitials' zero-point energies. For the deepest H's energy against the enthalpy of solution in the bulk, in 14 cases (H), rev-vdW-DF2 was off by a mean 0.11 eV (24% of their mean size), and by 21% in the changes between them, which met our mark. The first figure is 42% in RPBE, 52% in BEEF-vdW and 23% in r²SCAN+rVV10. For the face's state against the deepest, beside the enthalpy of segregation, in 15 cases (C, S, Si and H), rev-vdW-DF2 was off by a mean 0.29 eV (23% of their mean size), and by 56% in the changes between them, which missed our mark. The first figure is 25% in RPBE, 25% in BEEF-vdW and 30% in r²SCAN+rVV10. Those on a lattice site were off by 0.70 eV (50%) and 0.75 eV (79%), against measurements that we had marked beforehand as weak. For the barriers against measured ones, most of which are of diffusion in the bulk and were set beside the inner hop's, in 15 cases (C, H, N and O), rev-vdW-DF2 was off by a mean 0.24 eV (18% of their mean size), and by 34% in the changes between them, which missed our mark. The first figure is 17% in RPBE, 19% in BEEF-vdW and 19% in r²SCAN+rVV10."], "members": [{"member": "1.4 on each nm²", "rev-vdW-DF2": 0.69, "RPBE": 0.7, "BEEF-vdW": 0.77, "r²SCAN+rVV10": 0.71}, {"member": "9.5 on each nm²", "rev-vdW-DF2": 0.6, "RPBE": 0.67, "BEEF-vdW": 0.73, "r²SCAN+rVV10": 0.67}], "agreement": {"margin": 0.05, "all methods": {"on_each_member's_sign": {"agree": 2, "disagree": 0}, "on_each_pair's_order": {"agree": 0, "disagree": 0, "too_close_to_tell": 1}}, "RPBE against rev-vdW-DF2": {"on_each_member's_sign": {"agree": 2, "disagree": 0}, "on_each_pair's_order": {"agree": 0, "disagree": 0, "too_close_to_tell": 1}, "mean_difference": 0.04, "mean_absolute_difference_as_percent_of_the_mean_size": 6.2, "mean_absolute_difference_in_changes_between_members_as_percent_of_their_mean_size": 66.7}, "BEEF-vdW against rev-vdW-DF2": {"on_each_member's_sign": {"agree": 2, "disagree": 0}, "on_each_pair's_order": {"agree": 0, "disagree": 0, "too_close_to_tell": 1}, "mean_difference": 0.105, "mean_absolute_difference_as_percent_of_the_mean_size": 16.3, "mean_absolute_difference_in_changes_between_members_as_percent_of_their_mean_size": 55.6}, "r²SCAN+rVV10 against rev-vdW-DF2": {"on_each_member's_sign": {"agree": 2, "disagree": 0}, "on_each_pair's_order": {"agree": 0, "disagree": 0, "too_close_to_tell": 1}, "mean_difference": 0.045, "mean_absolute_difference_as_percent_of_the_mean_size": 7.0, "mean_absolute_difference_in_changes_between_members_as_percent_of_their_mean_size": 55.6}}}, {"quantity": "the deep state's energy over that on the face, in eV", "methods_and_checks": ["Plane-wave PAW DFT in VASP 6.6.1, with its usual datasets at 450 eV. rev-vdW-DF2 made the structures, from the proposals of the learned potential PET-MAD. RPBE, BEEF-vdW and r²SCAN+rVV10 are single points on those, with all lengths scaled to each one's own lattice. The face is an ideal one, in a small cell with no other defect, and energies are electronic unless they say otherwise. The shallow zone is the first 2 to 3 Å under the face, and the deep one the next as many. The values are for one atom going under, while any others stay on the face. Our check against measurements, mostly quoted ones, had only lone atoms in pure metals, with no halogen and only two on a lattice site. It added the interstitials' zero-point energies. For the deepest H's energy against the enthalpy of solution in the bulk, in 14 cases (H), rev-vdW-DF2 was off by a mean 0.11 eV (24% of their mean size), and by 21% in the changes between them, which met our mark. The first figure is 42% in RPBE, 52% in BEEF-vdW and 23% in r²SCAN+rVV10. For the face's state against the deepest, beside the enthalpy of segregation, in 15 cases (C, S, Si and H), rev-vdW-DF2 was off by a mean 0.29 eV (23% of their mean size), and by 56% in the changes between them, which missed our mark. The first figure is 25% in RPBE, 25% in BEEF-vdW and 30% in r²SCAN+rVV10. Those on a lattice site were off by 0.70 eV (50%) and 0.75 eV (79%), against measurements that we had marked beforehand as weak. For the barriers against measured ones, most of which are of diffusion in the bulk and were set beside the inner hop's, in 15 cases (C, H, N and O), rev-vdW-DF2 was off by a mean 0.24 eV (18% of their mean size), and by 34% in the changes between them, which missed our mark. The first figure is 17% in RPBE, 19% in BEEF-vdW and 19% in r²SCAN+rVV10."], "members": [{"member": "1.4 on each nm²", "rev-vdW-DF2": 0.7, "RPBE": 0.71, "BEEF-vdW": 0.78, "r²SCAN+rVV10": 0.73}, {"member": "9.5 on each nm²", "rev-vdW-DF2": 0.69, "RPBE": 0.73, "BEEF-vdW": 0.81, "r²SCAN+rVV10": 0.76}], "agreement": {"margin": 0.05, "all methods": {"on_each_member's_sign": {"agree": 2, "disagree": 0}, "on_each_pair's_order": {"agree": 0, "disagree": 0, "too_close_to_tell": 1}}, "RPBE against rev-vdW-DF2": {"on_each_member's_sign": {"agree": 2, "disagree": 0}, "on_each_pair's_order": {"agree": 0, "disagree": 0, "too_close_to_tell": 1}, "mean_difference": 0.025, "mean_absolute_difference_as_percent_of_the_mean_size": 3.6, "mean_absolute_difference_in_changes_between_members_as_percent_of_their_mean_size": null}, "BEEF-vdW against rev-vdW-DF2": {"on_each_member's_sign": {"agree": 2, "disagree": 0}, "on_each_pair's_order": {"agree": 0, "disagree": 0, "too_close_to_tell": 1}, "mean_difference": 0.1, "mean_absolute_difference_as_percent_of_the_mean_size": 14.4, "mean_absolute_difference_in_changes_between_members_as_percent_of_their_mean_size": null}, "r²SCAN+rVV10 against rev-vdW-DF2": {"on_each_member's_sign": {"agree": 2, "disagree": 0}, "on_each_pair's_order": {"agree": 0, "disagree": 0, "too_close_to_tell": 1}, "mean_difference": 0.05, "mean_absolute_difference_as_percent_of_the_mean_size": 7.2, "mean_absolute_difference_in_changes_between_members_as_percent_of_their_mean_size": null}}}, {"quantity": "the barrier from the face to the shallow state, in eV", "methods_and_checks": ["Plane-wave PAW DFT in VASP 6.6.1, with its usual datasets at 450 eV. rev-vdW-DF2 made the structures, from the proposals of the learned potential PET-MAD. RPBE, BEEF-vdW and r²SCAN+rVV10 are single points on those, with all lengths scaled to each one's own lattice. The face is an ideal one, in a small cell with no other defect, and energies are electronic unless they say otherwise. The shallow zone is the first 2 to 3 Å under the face, and the deep one the next as many. The values are for one atom going under, while any others stay on the face. Our check against measurements, mostly quoted ones, had only lone atoms in pure metals, with no halogen and only two on a lattice site. It added the interstitials' zero-point energies. For the deepest H's energy against the enthalpy of solution in the bulk, in 14 cases (H), rev-vdW-DF2 was off by a mean 0.11 eV (24% of their mean size), and by 21% in the changes between them, which met our mark. The first figure is 42% in RPBE, 52% in BEEF-vdW and 23% in r²SCAN+rVV10. For the face's state against the deepest, beside the enthalpy of segregation, in 15 cases (C, S, Si and H), rev-vdW-DF2 was off by a mean 0.29 eV (23% of their mean size), and by 56% in the changes between them, which missed our mark. The first figure is 25% in RPBE, 25% in BEEF-vdW and 30% in r²SCAN+rVV10. Those on a lattice site were off by 0.70 eV (50%) and 0.75 eV (79%), against measurements that we had marked beforehand as weak. For the barriers against measured ones, most of which are of diffusion in the bulk and were set beside the inner hop's, in 15 cases (C, H, N and O), rev-vdW-DF2 was off by a mean 0.24 eV (18% of their mean size), and by 34% in the changes between them, which missed our mark. The first figure is 17% in RPBE, 19% in BEEF-vdW and 19% in r²SCAN+rVV10."], "members": [{"member": "1.4 on each nm²", "rev-vdW-DF2": 0.89, "RPBE": 0.88, "BEEF-vdW": 0.96, "r²SCAN+rVV10": 0.91}, {"member": "9.5 on each nm²", "rev-vdW-DF2": 0.91, "RPBE": 0.93, "BEEF-vdW": 1.02, "r²SCAN+rVV10": 0.94}], "agreement": {"margin": 0.05, "all methods": {"on_each_member's_sign": {"agree": 2, "disagree": 0}, "on_each_pair's_order": {"agree": 0, "disagree": 0, "too_close_to_tell": 1}}, "RPBE against rev-vdW-DF2": {"on_each_member's_sign": {"agree": 2, "disagree": 0}, "on_each_pair's_order": {"agree": 0, "disagree": 0, "too_close_to_tell": 1}, "mean_difference": 0.005, "mean_absolute_difference_as_percent_of_the_mean_size": 1.7, "mean_absolute_difference_in_changes_between_members_as_percent_of_their_mean_size": null}, "BEEF-vdW against rev-vdW-DF2": {"on_each_member's_sign": {"agree": 2, "disagree": 0}, "on_each_pair's_order": {"agree": 0, "disagree": 0, "too_close_to_tell": 1}, "mean_difference": 0.09, "mean_absolute_difference_as_percent_of_the_mean_size": 10.0, "mean_absolute_difference_in_changes_between_members_as_percent_of_their_mean_size": null}, "r²SCAN+rVV10 against rev-vdW-DF2": {"on_each_member's_sign": {"agree": 2, "disagree": 0}, "on_each_pair's_order": {"agree": 0, "disagree": 0, "too_close_to_tell": 1}, "mean_difference": 0.025, "mean_absolute_difference_as_percent_of_the_mean_size": 2.8, "mean_absolute_difference_in_changes_between_members_as_percent_of_their_mean_size": null}}}, {"quantity": "the barrier from the shallow state to the deep state, in eV", "methods_and_checks": ["Plane-wave PAW DFT in VASP 6.6.1, with its usual datasets at 450 eV. rev-vdW-DF2 made the structures, from the proposals of the learned potential PET-MAD. RPBE, BEEF-vdW and r²SCAN+rVV10 are single points on those, with all lengths scaled to each one's own lattice. The face is an ideal one, in a small cell with no other defect, and energies are electronic unless they say otherwise. The shallow zone is the first 2 to 3 Å under the face, and the deep one the next as many. The values are for one atom going under, while any others stay on the face. Our check against measurements, mostly quoted ones, had only lone atoms in pure metals, with no halogen and only two on a lattice site. It added the interstitials' zero-point energies. For the deepest H's energy against the enthalpy of solution in the bulk, in 14 cases (H), rev-vdW-DF2 was off by a mean 0.11 eV (24% of their mean size), and by 21% in the changes between them, which met our mark. The first figure is 42% in RPBE, 52% in BEEF-vdW and 23% in r²SCAN+rVV10. For the face's state against the deepest, beside the enthalpy of segregation, in 15 cases (C, S, Si and H), rev-vdW-DF2 was off by a mean 0.29 eV (23% of their mean size), and by 56% in the changes between them, which missed our mark. The first figure is 25% in RPBE, 25% in BEEF-vdW and 30% in r²SCAN+rVV10. Those on a lattice site were off by 0.70 eV (50%) and 0.75 eV (79%), against measurements that we had marked beforehand as weak. For the barriers against measured ones, most of which are of diffusion in the bulk and were set beside the inner hop's, in 15 cases (C, H, N and O), rev-vdW-DF2 was off by a mean 0.24 eV (18% of their mean size), and by 34% in the changes between them, which missed our mark. The first figure is 17% in RPBE, 19% in BEEF-vdW and 19% in r²SCAN+rVV10."], "members": [{"member": "1.4 on each nm²", "rev-vdW-DF2": 0.36, "RPBE": 0.38, "BEEF-vdW": 0.39, "r²SCAN+rVV10": 0.41}, {"member": "9.5 on each nm²", "rev-vdW-DF2": 0.56, "RPBE": 0.53, "BEEF-vdW": 0.56, "r²SCAN+rVV10": 0.6}], "agreement": {"margin": 0.05, "all methods": {"on_each_member's_sign": {"agree": 2, "disagree": 0}, "on_each_pair's_order": {"agree": 1, "disagree": 0}}, "RPBE against rev-vdW-DF2": {"on_each_member's_sign": {"agree": 2, "disagree": 0}, "on_each_pair's_order": {"agree": 1, "disagree": 0}, "mean_difference": -0.005, "mean_absolute_difference_as_percent_of_the_mean_size": 5.4, "mean_absolute_difference_in_changes_between_members_as_percent_of_their_mean_size": 25.0}, "BEEF-vdW against rev-vdW-DF2": {"on_each_member's_sign": {"agree": 2, "disagree": 0}, "on_each_pair's_order": {"agree": 1, "disagree": 0}, "mean_difference": 0.015, "mean_absolute_difference_as_percent_of_the_mean_size": 3.3, "mean_absolute_difference_in_changes_between_members_as_percent_of_their_mean_size": 15.0}, "r²SCAN+rVV10 against rev-vdW-DF2": {"on_each_member's_sign": {"agree": 2, "disagree": 0}, "on_each_pair's_order": {"agree": 1, "disagree": 0}, "mean_difference": 0.045, "mean_absolute_difference_as_percent_of_the_mean_size": 9.8, "mean_absolute_difference_in_changes_between_members_as_percent_of_their_mean_size": 5.0}}}]}